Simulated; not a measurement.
{"material": "amorphous Hf₂Si₂O₅N₂", "defect": "O vacancy", "method": "These results are calculated by density functional theory, in the hybrid HSE06 unless a key names another functional. The film is modelled by 6 periodic cells, with no surface, which were chosen from 12 for a low energy, a wide gap and few dangling bonds. First the learned potential PET-MAD-S 1.6 quenched them from the melt at about 70 K/ps, with springs to keep hot anions from pairing. r²SCAN then aged each by keeping whichever of over 100 local disturbances lowered it, and r²SCAN+rVV10 relaxed it to zero stress. Plain r²SCAN then relaxed its atoms once more. Each site is a random O atom of a cell. The film only relaxes about the defect, and isn't melted or annealed with it. The search can move the defect by a bond or more, and to another place at each charge. Our plane-wave PAW DFT code relaxed each charge at fixed volume and spin, first in r²SCAN (500 eV) from distorted starts and from the neighbouring charges' structures, and then in HSE06 (450 eV) from the best of those, at Γ. Spin–orbit coupling and zero-point motion are left out. Charged cells have Kumagai and Oba's correction, and vertical levels that of Gake et al., both in our own code, with the film's dielectric constants from perturbation theory in r²SCAN, at Γ in one to three of its cells.", "known_error": "In our tests, mostly on vacancies, H and main-group guests in oxides and nitrides, a site's thermodynamic level in HSE06 moved by 0.05 eV in VASP at the same structures (root mean square), by 0.2 in a cell four times as large, and by 0.2 with 60% more starts, which moved a mean of six sites by 0.1. Most hardly moved, and a few by 1 eV or more. Those starts moved HSE06's vertical levels by 0.4 eV, and formation energies in both HSE06 and r²SCAN by 0.2, apart from two sites in Si₃N₄. Where we compared them, HSE06's gaps of such cells lay from about 1.5 eV under measured ones (SiO₂ and AlN) to about 1 over (Nb₂O₅), so whether a level near an edge is in a real film's gap isn't settled.", "check_against_measurements": "We found no measured level of an identified defect in an amorphous nitride. In HSE06, eleven vertical levels in amorphous oxides were 0.9 eV from measured absorption, photoemission and detrapping energies (root mean square), which misses our bar of 0.6, though an absorption also has the attraction that these leave out. The error in a change was 1.2 eV, against 2.1 for predicting none. HSE06's thermodynamic levels in two silicate glasses failed against redox potentials in melts: under 80% of pairs were in order, and changes were worse than predicting none. A melt compensates each charge and these cells don't, and the errors follow the defect's charge, by about 1 eV for each unit.", "definitions": "A level is the Fermi level at which two relaxed charges are equal in energy, whatever barrier lies between them. A vertical level keeps the atoms of its first charge, and has no attraction between electron and hole. Each method's edges are its own highest filled and lowest empty levels of the same cell with nothing added. They can be tail states, and they and the film's own traps can lie on the miscoordinated atoms that a fast quench leaves. U is the level at which a charge gains an electron less that at which it loses one. It is given only at sites where every carrier is on or beside the defect, so its mean needn't be the difference of the mean levels. A carrier counts as spread if under about half of it lies in a sphere of 15 atoms' volume. So small a cell can't hold a shallow, hydrogen-like state. A state with no unpaired electron is spin-restricted. Each method has its own state of each charge, which is the lowest that it found, except that one with a spread carrier has to be 0.7 eV lower to count, and one with a carrier trapped elsewhere 0.5 eV. Charges that weren't tried can be lower, as the film itself can trap further carriers. A bond is any contact within 0.45 Å of the covalent radii's sum that no third atom bridges at over 80°. Formation energies have the Fermi level at the method's own valence edge, and exchange atoms with O₂ molecules. They leave out what the glass itself gained, where undoing the defect shows a gain. That as first relaxed is of the vacancy where it was made, with no search. An atom's spin or share is that in its Voronoi cell.", "charges_tried": ["+2", "+1", "0", "−1", "−2"], "site": "6 of 6", "place_angstrom": [10.47, 2.99, 1.45], "bonds_of_the_O_that_was_there_in_r2scan": "Hf at 2.07, Hf at 2.08, Hf at 2.28, Hf at 2.58 Å", "the_host_cells_atoms_by_number_of_bonds_in_r2scan": {"Hf": {"5": 5, "6": 11, "7": 4}, "N": {"3": 12, "4": 8}, "O": {"2": 18, "3": 31, "4": 1}, "Si": {"4": 18, "5": 2}}, "structure_before_relaxing_made_from_the_r2scan_host": {"lattice_angstrom": [[11.024, -0.077, -0.093], [-0.079, 11.324, 0.432], [-0.09, 0.417, 10.899]], "positions_angstrom": {"Hf1": [6.09, 1.53, 8.98], "Hf2": [8.43, 10.49, 3.09], "Hf3": [1.58, 3.59, 2.9], "Hf4": [5.06, 10.51, 1.46], "Hf5": [4.3, 9.34, 9.01], "Hf6": [10.62, 0.95, 1.78], "Hf7": [9.83, 2.17, 5.11], "Hf8": [8.04, 10.81, 10.85], "Hf9": [10.64, 4.67, 10.72], "Hf10": [9.04, 4.27, 2.69], "Hf11": [8.97, 3.08, 8.25], "Hf12": [4.2, 6.08, 1.06], "Hf13": [1.22, 7.35, 8.74], "Hf14": [5.39, 2.86, 1.69], "Hf15": [4.66, 0.62, 5.71], "Hf16": [7.58, 7.58, 1.77], "Hf17": [5.88, 6.02, 4.32], "Hf18": [6.83, 9.03, 6.54], "Hf19": [0.62, 0.16, 7.28], "Hf20": [3.32, 4.26, 9.53], "N21": [4.47, 4.18, 0.36], "N22": [9.35, 8.42, 0.52], "N23": [6.38, 4.64, 5.89], "N24": [2.34, 3.89, 4.8], "N25": [6.11, 8.58, 8.34], "N26": [2.77, 8.55, 7.94], "N27": [10.35, 4.59, 8.78], "N28": [3.22, 1.87, 6.71], "N29": [10.28, 10.21, 2.36], "N30": [0.1, 7.03, 10.56], "N31": [4.55, 11.36, 8.29], "N32": [3.53, 11.46, 4.35], "N33": [8.59, 0.63, 0.89], "N34": [2.95, 11.33, 1.57], "N35": [6.99, 7.4, 5.27], "N36": [7.08, 9.57, 1.71], "N37": [0.62, 6.29, 7.1], "N38": [1.99, 0.59, 9.16], "N39": [8.11, 6.02, 3.23], "N40": [8.09, 1.12, 8.86], "O41": [8.86, 3.36, 10.31], "O42": [8.59, 8.53, 3.56], "O43": [5.82, 3.94, 3.45], "O44": [9.76, 11.42, 6.86], "O45": [5.31, 10.02, 5.45], "O46": [4.89, 7.45, 10.23], "O47": [0.99, 9.53, 0.45], "O48": [0.25, 1.16, 10.98], "O49": [2.34, 5.95, 9.48], "O50": [0.98, 5.07, 1.56], "O51": [7.14, -0.26, 6.49], "O52": [7.63, 3.17, 1.69], "O53": [4.08, 6.22, 5.09], "O54": [8.42, 1.95, 6.56], "O55": [4.57, 9.25, 2.95], "O56": [1.57, 3.82, 7.44], "O57": [10.68, 3.61, 3.78], "O58": [8.69, 10.21, 8.87], "O59": [9.91, 6.76, 5.06], "O60": [10.83, 1.75, 8.39], "O61": [9.41, 0.84, 3.57], "O62": [9.27, 7.57, 8.9], "O63": [6.63, 5.94, 8.47], "O64": [1.45, 6.4, 4.51], "O65": [0.75, 8.58, 5.9], "O66": [3.11, 8.83, 5.13], "O67": [4.48, 4.62, 7.97], "O68": [5.93, 1.95, 5.16], "O69": [1.47, 3.31, 10.19], "O70": [11.08, 9.4, 8.26], "O71": [7.42, 7.37, 10.6], "O72": [0.76, 1.85, 5.85], "O73": [6.83, 3.38, 8.17], "O74": [3.44, 2.48, 2.37], "O75": [6.36, 2.54, 10.73], "O76": [8.83, 8.86, 6.69], "O77": [1.34, 1.47, 2.88], "O78": [6.04, 11.15, 10.55], "O79": [9.16, 5.91, 11.56], "O80": [8.17, 3.26, 4.29], "O81": [3.55, 10.05, 10.79], "O82": [10.08, 3.82, 6.45], "O83": [5.72, 6.71, 2.21], "O84": [4.07, 2.23, 9.29], "O85": [0.35, 7.68, 2.18], "O86": [5.6, 0.86, 1.91], "O87": [3.16, 5.25, 2.84], "O88": [2.58, 7.16, 0.89], "O89": [2.0, 10.73, 6.64], "Si90": [8.4, 0.37, 7.3], "Si91": [9.38, 7.33, 10.55], "Si92": [3.4, 1.16, 8.24], "Si93": [4.08, 9.84, 4.34], "Si94": [0.16, 4.71, 7.44], "Si95": [0.42, 7.02, 5.6], "Si96": [2.19, 9.13, 6.43], "Si97": [6.04, 4.7, 7.55], "Si98": [2.03, 2.91, 6.14], "Si99": [2.28, 10.51, 0.27], "Si100": [2.82, 5.51, 4.44], "Si101": [0.88, 1.87, 9.71], "Si102": [1.08, 6.67, 1.13], "Si103": [9.5, 8.98, 8.13], "Si104": [6.31, 7.25, 9.37], "Si105": [10.78, 8.97, 1.37], "Si106": [2.92, 0.9, 2.57], "Si107": [7.98, 2.14, 0.44], "Si108": [8.48, 7.16, 4.46], "Si109": [6.6, 3.36, 4.82]}}, "gap_in_hse06_ev": 4.27, "gap_in_r2scan_ev": 3.34, "levels": [{"charges": "+2/+1", "above_valence_edge_in_hse06_ev": 2.85, "below_conduction_edge_in_hse06_ev": 1.42, "above_valence_edge_in_r2scan_ev": 2.19}, {"charges": "+1/0", "above_valence_edge_in_hse06_ev": 2.94, "below_conduction_edge_in_hse06_ev": 1.33, "above_valence_edge_in_r2scan_ev": 2.37}, {"charges": "0/−1", "above_valence_edge_in_hse06_ev": 3.67, "below_conduction_edge_in_hse06_ev": 0.61, "above_valence_edge_in_r2scan_ev": 2.95}, {"charges": "−1/−2", "above_valence_edge_in_hse06_ev": 4.01, "below_conduction_edge_in_hse06_ev": 0.26, "above_valence_edge_in_r2scan_ev": 3.34}], "vertical_levels": [{"from_charge": "+1", "to_charge": "+2", "above_valence_edge_in_hse06_ev": 1.43, "below_conduction_edge_in_hse06_ev": 2.85}, {"from_charge": "+1", "to_charge": "0", "above_valence_edge_in_hse06_ev": 3.86, "below_conduction_edge_in_hse06_ev": 0.42}, {"from_charge": "0", "to_charge": "+1", "above_valence_edge_in_hse06_ev": 1.95, "below_conduction_edge_in_hse06_ev": 2.32}, {"from_charge": "−1", "to_charge": "0", "above_valence_edge_in_hse06_ev": 2.68, "below_conduction_edge_in_hse06_ev": 1.59}, {"from_charge": "−1", "to_charge": "−2", "above_valence_edge_in_hse06_ev": 4.7, "below_conduction_edge_in_hse06_ev": -0.43, "notes_on_hse06": ["Here it lies within the conduction band."]}, {"from_charge": "−2", "to_charge": "−1", "above_valence_edge_in_hse06_ev": 3.25, "below_conduction_edge_in_hse06_ev": 1.02}], "u_by_charge_in_hse06_ev": {"+1": 0.09, "0": 0.72, "−1": 0.34}, "neutral_formation_energy_as_first_relaxed_in_hse06_ev": 5.97, "neutral_formation_energy_as_first_relaxed_in_r2scan_ev": 6.28, "states_in_hse06": [{"charge": "+2", "unpaired_electrons": 0, "lowest_of_the_charges_tried_at_fermi_levels": "below 2.85 eV", "formation_energy_in_hse06_ev": 0.18, "formation_energy_in_r2scan_ev": 1.72, "correction_included_in_hse06_ev": 0.41, "O_atoms_that_moved_over_1.2_angstrom_and_may_have_moved_the_defect": 1, "unpaired_electrons_tried_in_either_method": [0], "starts": {"HSE06": 1, "r²SCAN": 9}, "largest_force_ev_per_angstrom": 0.028, "relaxed_positions_of_atoms_that_moved_over_0.15_angstrom": {"Hf3": [1.81, 3.55, 2.71], "Hf7": [9.72, 2.0, 5.25], "Hf9": [10.74, 4.71, 10.6], "Hf10": [8.88, 4.37, 2.54], "N24": [2.15, 3.86, 4.7], "O41": [9.09, 3.3, 10.47], "O48": [0.22, 1.35, 11.09], "O50": [1.11, 5.03, 1.4], "O51": [7.09, -0.24, 6.66], "O57": [10.61, 3.18, 2.42]}}, {"charge": "+1", "unpaired_electrons": 1, "carriers": "on or beside the defect", "lowest_of_the_charges_tried_at_fermi_levels": "above 2.85 eV and below 2.94 eV", "formation_energy_in_hse06_ev": 3.03, "formation_energy_in_r2scan_ev": 3.91, "correction_included_in_hse06_ev": 0.08, "atoms_with_most_spin": [{"atom": "Hf9", "spin": 0.23, "from_where_the_vacancy_was_made_angstrom": 2.1, "bonds": "N at 1.95, O at 2.15, O at 2.17, O at 2.20, N at 2.29, O at 2.34 Å"}, {"atom": "Hf6", "spin": 0.16, "from_where_the_vacancy_was_made_angstrom": 2.2, "bonds": "O at 1.96, N at 2.00, O at 2.05, O at 2.15, N at 2.23 Å"}, {"atom": "Hf10", "spin": 0.11, "from_where_the_vacancy_was_made_angstrom": 2.3, "bonds": "N at 2.02, O at 2.02, O at 2.08, O at 2.12, O at 2.25 Å"}, {"atom": "O57", "spin": 0.11, "from_where_the_vacancy_was_made_angstrom": 2.0, "bonds": "Hf at 2.08, Hf at 2.19, Hf at 2.22 Å"}], "unpaired_electrons_tried_in_either_method": [1], "starts": {"HSE06": 1, "r²SCAN": 17}, "largest_force_ev_per_angstrom": 0.014, "relaxed_positions_of_atoms_that_moved_over_0.15_angstrom": {"O41": [8.99, 3.3, 10.37], "O57": [10.64, 3.39, 3.44]}}, {"charge": "0", "unpaired_electrons": 0, "carriers": "on or beside the defect", "lowest_of_the_charges_tried_at_fermi_levels": "above 2.94 eV and below 3.67 eV", "formation_energy_in_hse06_ev": 5.97, "formation_energy_in_r2scan_ev": 6.28, "other_minima": [{"uncorrected_energy_over_this_in_hse06_ev": 0.45, "unpaired_electrons": 2}], "unpaired_electrons_tried_in_either_method": [0, 2], "starts": {"HSE06": 2, "r²SCAN": 18}, "largest_force_ev_per_angstrom": 0.026, "relaxed_positions_of_atoms_that_moved_over_0.15_angstrom": {"O57": [10.66, 3.48, 3.65]}}, {"charge": "−1", "unpaired_electrons": 1, "carriers": "on or beside the defect", "lowest_of_the_charges_tried_at_fermi_levels": "above 3.67 eV and below 4.01 eV", "formation_energy_in_hse06_ev": 9.64, "formation_energy_in_r2scan_ev": 9.23, "correction_included_in_hse06_ev": 0.2, "shortest_new_or_shortened_unbridged_contacts_between_the_films_cations": ["Hf6–Hf9 at 3.52 Å"], "atoms_with_most_spin": [{"atom": "Hf6", "spin": 0.34, "from_where_the_vacancy_was_made_angstrom": 1.8, "bonds": "O at 2.00, O at 2.10, O at 2.20, N at 2.25, N at 2.26, O at 2.56, Hf at 3.52 Å"}, {"atom": "Hf3", "spin": 0.2, "from_where_the_vacancy_was_made_angstrom": 2.6, "bonds": "N at 2.10, O at 2.10, O at 2.13, O at 2.15, O at 2.21, O at 2.22 Å"}], "unpaired_electrons_tried_in_either_method": [1], "starts": {"HSE06": 1, "r²SCAN": 19}, "largest_force_ev_per_angstrom": 0.035, "relaxed_positions_of_atoms_that_moved_over_0.15_angstrom": {"Hf6": [10.51, 1.28, 1.85], "N29": [10.29, 10.34, 2.25], "O48": [0.13, 1.35, 11.03], "O50": [0.83, 5.06, 1.64], "O52": [7.47, 3.29, 1.68], "O57": [10.62, 3.25, 3.49]}}, {"charge": "−2", "unpaired_electrons": 0, "carriers": "on or beside the defect", "lowest_of_the_charges_tried_at_fermi_levels": "above 4.01 eV", "formation_energy_in_hse06_ev": 13.65, "formation_energy_in_r2scan_ev": 12.57, "correction_included_in_hse06_ev": 0.66, "shortest_new_or_shortened_unbridged_contacts_between_the_films_cations": ["Hf6–Hf9 at 3.40 Å"], "unpaired_electrons_tried_in_either_method": [0], "starts": {"HSE06": 1, "r²SCAN": 14}, "largest_force_ev_per_angstrom": 0.043, "relaxed_positions_of_atoms_that_moved_over_0.15_angstrom": {"Hf2": [8.57, 10.54, 3.02], "Hf3": [1.61, 3.49, 2.73], "Hf6": [10.49, 1.36, 1.82], "Hf9": [10.55, 4.6, 10.85], "N29": [10.36, 10.36, 2.28], "O48": [0.08, 1.35, 10.99], "O50": [0.83, 5.11, 1.64], "O52": [7.39, 3.37, 1.69], "O57": [10.6, 3.28, 3.52], "O68": [5.86, 1.98, 5.3], "O69": [1.61, 3.27, 10.09], "Si107": [8.09, 2.29, 0.62]}}]}